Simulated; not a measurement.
{"series": "Responses to fields and strains: ZrO2, in a cell of 32 formula units, as a film at -3% strain", "what_changes": "the film's plane", "about": "These values are gathered from the members' own records, and the series may have further members that aren't given here. A pair of members is compared in the methods that have both. The methods disagree on it if two put it in opposite orders, each by more than any stated margin, and it's otherwise too close to tell if one is within that margin. Signs are counted likewise. A percentage is null where the mean size is within the margin. Agreement between methods doesn't show that they're right.", "quantities": [{"quantity": "the polar phase's static permittivity normal to the film", "methods_and_checks": ["DFT, for one domain at 0 K, from structures that the learned potential PET-MAD proposed. Each functional has its own relaxations. Against measurements, the static permittivity of stress-free cells in r²SCAN+rVV10 had errors of −31 to +145% (8 values) in HfO2 and its alloys and −11 to +27% (6 values) in ZrO2 and its alloys."], "members": [{"member": "(001)", "r²SCAN+rVV10": 25.7, "r²SCAN": 26.1, "PBEsol": 26.3, "LDA": 24.9}, {"member": "(111)", "r²SCAN+rVV10": 25.4, "r²SCAN": 26.2, "PBEsol": 26.7, "LDA": 24.8}, {"member": "(011)", "r²SCAN+rVV10": 26.0, "r²SCAN": 26.7, "PBEsol": 27.2, "LDA": 25.6}, {"member": "(101)", "r²SCAN+rVV10": 25.7, "r²SCAN": 26.6, "PBEsol": 26.7, "LDA": 24.6}], "agreement": {"margin": 0.3, "all methods": {"on_each_member's_sign": {"agree": 4, "disagree": 0}, "on_each_pair's_order": {"agree": 1, "disagree": 0, "too_close_to_tell": 5}}, "r²SCAN against r²SCAN+rVV10": {"on_each_member's_sign": {"agree": 4, "disagree": 0}, "on_each_pair's_order": {"agree": 1, "disagree": 0, "too_close_to_tell": 5}, "mean_difference": 0.7, "mean_absolute_difference_as_percent_of_the_mean_size": 2.7, "mean_absolute_difference_in_changes_between_members_as_percent_of_their_mean_size": 88.9}, "PBEsol against r²SCAN+rVV10": {"on_each_member's_sign": {"agree": 4, "disagree": 0}, "on_each_pair's_order": {"agree": 1, "disagree": 0, "too_close_to_tell": 5}, "mean_difference": 1.03, "mean_absolute_difference_as_percent_of_the_mean_size": 4.0, "mean_absolute_difference_in_changes_between_members_as_percent_of_their_mean_size": 127.8}, "LDA against r²SCAN+rVV10": {"on_each_member's_sign": {"agree": 4, "disagree": 0}, "on_each_pair's_order": {"agree": 1, "disagree": 0, "too_close_to_tell": 5}, "mean_difference": -0.725, "mean_absolute_difference_as_percent_of_the_mean_size": 2.8, "mean_absolute_difference_in_changes_between_members_as_percent_of_their_mean_size": 127.8}}}, {"quantity": "the polar phase's e33, in C/m²", "methods_and_checks": ["DFT, for one domain at 0 K, from structures that the learned potential PET-MAD proposed. Each functional has its own relaxations. Signs are for an axis along the polarisation, as counted from the fluorite structure. This quantity wasn't checked against measurements in HfO2 or ZrO2."], "members": [{"member": "(001)", "r²SCAN+rVV10": -0.6, "r²SCAN": -0.35, "PBEsol": -0.52, "LDA": -0.85}, {"member": "(111)", "r²SCAN+rVV10": -2.74, "r²SCAN": -2.42, "PBEsol": -2.59, "LDA": -2.99}, {"member": "(011)", "r²SCAN+rVV10": -2.23, "r²SCAN": -1.83, "PBEsol": -2.06, "LDA": -2.57}, {"member": "(101)", "r²SCAN+rVV10": -2.29, "r²SCAN": -2.1, "PBEsol": -2.18, "LDA": -2.47}], "agreement": {"margin": 0.015, "all methods": {"on_each_member's_sign": {"agree": 4, "disagree": 0}, "on_each_pair's_order": {"agree": 5, "disagree": 1}}, "r²SCAN against r²SCAN+rVV10": {"on_each_member's_sign": {"agree": 4, "disagree": 0}, "on_each_pair's_order": {"agree": 6, "disagree": 0}, "mean_difference": 0.29, "mean_absolute_difference_as_percent_of_the_mean_size": 14.8, "mean_absolute_difference_in_changes_between_members_as_percent_of_their_mean_size": 10.8}, "PBEsol against r²SCAN+rVV10": {"on_each_member's_sign": {"agree": 4, "disagree": 0}, "on_each_pair's_order": {"agree": 6, "disagree": 0}, "mean_difference": 0.128, "mean_absolute_difference_as_percent_of_the_mean_size": 6.5, "mean_absolute_difference_in_changes_between_members_as_percent_of_their_mean_size": 4.8}, "LDA against r²SCAN+rVV10": {"on_each_member's_sign": {"agree": 4, "disagree": 0}, "on_each_pair's_order": {"agree": 5, "disagree": 1}, "mean_difference": -0.255, "mean_absolute_difference_as_percent_of_the_mean_size": 13.0, "mean_absolute_difference_in_changes_between_members_as_percent_of_their_mean_size": 7.4}}}, {"quantity": "the polar phase's d33 with its plane clamped, in pm/V", "methods_and_checks": ["DFT, for one domain at 0 K, from structures that the learned potential PET-MAD proposed. Each functional has its own relaxations. Signs are for an axis along the polarisation, as counted from the fluorite structure. This quantity wasn't checked against measurements in HfO2 or ZrO2."], "members": [{"member": "(001)", "r²SCAN+rVV10": -1.43, "r²SCAN": -0.84, "PBEsol": -1.28, "LDA": -1.99}, {"member": "(111)", "r²SCAN+rVV10": -4.55, "r²SCAN": -4.96, "PBEsol": -4.5, "LDA": -4.16}, {"member": "(011)", "r²SCAN+rVV10": -1.57, "r²SCAN": -0.96, "PBEsol": -1.18, "LDA": -2.05}, {"member": "(101)", "r²SCAN+rVV10": -7.66, "r²SCAN": -8.97, "PBEsol": -7.69, "LDA": -6.61}], "agreement": {"margin": 0.05, "all methods": {"on_each_member's_sign": {"agree": 4, "disagree": 0}, "on_each_pair's_order": {"agree": 5, "disagree": 1}}, "r²SCAN against r²SCAN+rVV10": {"on_each_member's_sign": {"agree": 4, "disagree": 0}, "on_each_pair's_order": {"agree": 6, "disagree": 0}, "mean_difference": -0.13, "mean_absolute_difference_as_percent_of_the_mean_size": 19.2, "mean_absolute_difference_in_changes_between_members_as_percent_of_their_mean_size": 31.2}, "PBEsol against r²SCAN+rVV10": {"on_each_member's_sign": {"agree": 4, "disagree": 0}, "on_each_pair's_order": {"agree": 5, "disagree": 1}, "mean_difference": 0.14, "mean_absolute_difference_as_percent_of_the_mean_size": 4.1, "mean_absolute_difference_in_changes_between_members_as_percent_of_their_mean_size": 6.3}, "LDA against r²SCAN+rVV10": {"on_each_member's_sign": {"agree": 4, "disagree": 0}, "on_each_pair's_order": {"agree": 6, "disagree": 0}, "mean_difference": 0.1, "mean_absolute_difference_as_percent_of_the_mean_size": 16.3, "mean_absolute_difference_in_changes_between_members_as_percent_of_their_mean_size": 26.3}}}, {"quantity": "the tetragonal phase's static permittivity normal to the film, with its fourfold axis at about 45° to the film's normal", "methods_and_checks": ["DFT, for one domain at 0 K, from structures that the learned potential PET-MAD proposed. Each functional has its own relaxations. Against measurements, the static permittivity of stress-free cells in r²SCAN+rVV10 had errors of −31 to +145% (8 values) in HfO2 and its alloys and −11 to +27% (6 values) in ZrO2 and its alloys."], "members": [{"member": "(011)", "r²SCAN+rVV10": 36.0, "PBEsol": 38.5, "LDA": 36.5}, {"member": "(101)", "r²SCAN+rVV10": 36.9, "r²SCAN": 39.4, "PBEsol": 39.5, "LDA": 34.1}], "agreement": {"margin": 0.4, "all methods": {"on_each_member's_sign": {"agree": 2, "disagree": 0}, "on_each_pair's_order": {"agree": 0, "disagree": 1}}, "PBEsol against r²SCAN+rVV10": {"on_each_member's_sign": {"agree": 2, "disagree": 0}, "on_each_pair's_order": {"agree": 1, "disagree": 0}, "mean_difference": 2.55, "mean_absolute_difference_as_percent_of_the_mean_size": 7.0, "mean_absolute_difference_in_changes_between_members_as_percent_of_their_mean_size": 11.1}, "LDA against r²SCAN+rVV10": {"on_each_member's_sign": {"agree": 2, "disagree": 0}, "on_each_pair's_order": {"agree": 0, "disagree": 1}, "mean_difference": -1.15, "mean_absolute_difference_as_percent_of_the_mean_size": 4.5, "mean_absolute_difference_in_changes_between_members_as_percent_of_their_mean_size": 366.7}}}, {"quantity": "the monoclinic phase's static permittivity normal to the film, with its long axis (when stress-free) at about 45° to the film's normal, its twofold axis in the film's plane and the normal within its acute angle", "methods_and_checks": ["DFT, for one domain at 0 K, from structures that the learned potential PET-MAD proposed. Each functional has its own relaxations. Against measurements, the static permittivity of stress-free cells in r²SCAN+rVV10 had errors of −31 to +145% (8 values) in HfO2 and its alloys and −11 to +27% (6 values) in ZrO2 and its alloys."], "members": [{"member": "(011)", "r²SCAN+rVV10": 19.2, "r²SCAN": 19.5, "PBEsol": 20.2, "LDA": 19.2}, {"member": "(101)", "note": "In every method the monoclinic cell lies 37 to 40% of the way from the pure phase to the tetragonal phase, so its permittivity can be far from an undistorted one's.", "r²SCAN+rVV10": 22.0, "r²SCAN": 22.1, "PBEsol": 22.7, "LDA": 21.8}], "agreement": {"margin": 0.2, "all methods": {"on_each_member's_sign": {"agree": 2, "disagree": 0}, "on_each_pair's_order": {"agree": 1, "disagree": 0}}, "r²SCAN against r²SCAN+rVV10": {"on_each_member's_sign": {"agree": 2, "disagree": 0}, "on_each_pair's_order": {"agree": 1, "disagree": 0}, "mean_difference": 0.2, "mean_absolute_difference_as_percent_of_the_mean_size": 1.0, "mean_absolute_difference_in_changes_between_members_as_percent_of_their_mean_size": 7.1}, "PBEsol against r²SCAN+rVV10": {"on_each_member's_sign": {"agree": 2, "disagree": 0}, "on_each_pair's_order": {"agree": 1, "disagree": 0}, "mean_difference": 0.85, "mean_absolute_difference_as_percent_of_the_mean_size": 4.1, "mean_absolute_difference_in_changes_between_members_as_percent_of_their_mean_size": 10.7}, "LDA against r²SCAN+rVV10": {"on_each_member's_sign": {"agree": 2, "disagree": 0}, "on_each_pair's_order": {"agree": 1, "disagree": 0}, "mean_difference": -0.1, "mean_absolute_difference_as_percent_of_the_mean_size": 0.5, "mean_absolute_difference_in_changes_between_members_as_percent_of_their_mean_size": 7.1}}}]}